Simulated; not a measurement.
{"formula": "OsBr2F2", "space_group": "Cmmm", "property": "electric field gradients and quadrupole couplings", "method": {"name": "r²SCAN+rVV10", "program": "dft", "known_error": "These runs use the DFT code's usual PAW data, as the ground state did."}, "notes": ["The gradients are for atoms at rest. Vzz is the tensor's principal value of largest size. A coupling is the size of eQVzz/h, for the isotope's tabulated quadrupole moment Q (Stone, IAEA, INDC(NDS)-0833, 2021).", "Spin–orbit coupling is left out, which can move the gradients at and beside Os. In our tests it moved some heavy elements' by next to nothing, and Bi's in Bi₂Se₃ by over half.", "We haven't compared a gradient at Os with measurement, so the known error doesn't cover it.", "The gradients are those of the magnetic state, whose order, uneven filling of the orbitals or slight distortion can give a site a gradient or an asymmetry that the structure's symmetry forbids. Where it makes a site's atoms differ, the largest is given. An NQR line leaves out the hyperfine field of that order, which would split it.", "The gradient at Os depends on how its open d shell is filled, which spin–orbit coupling, left out here, can change. In our tests on four salts of Fe with nearly degenerate d orbitals, the splittings were mostly 1.6 to 3 times too large.", "The remaining notes are on the crystal's structure and ground state.", "Without a U, the gap in r²SCAN+rVV10 of a compound with moments on an open d shell can be several times too narrow.", "The magnetic orders were compared without spin–orbit coupling, which is strong on Os, and can change which is lowest.", "r²SCAN+rVV10 can choose the wrong magnetic order, or give one to a crystal that really has none."], "caution": "Some of these results are doubtful; see the notes after them.", "structure": {"cell": {"a": 7.464, "b": 7.078, "c": 3.713}, "sites": [["Os", "2a", 0, 0, 0], ["Br", "4j", 0, 0.2361, 0.5], ["F", "4g", 0.2537, 0, 0]], "relaxed_in": "r²SCAN+rVV10", "starting_structure": "a calculated one, made by putting other elements into a structure from the Materials Project or the Crystallography Open Database and relaxing it with the learned potential PET-OMat"}, "values": {"sites": {"Os": {"Vzz_1e21_V_per_m2": 4.39, "asymmetry": 0.87, "Vzz_axis": "along b", "isotope": "189Os", "quadrupole_coupling_size_MHz": 91.4, "highest_NQR_line_MHz": 51.2}, "Br": {"Vzz_1e21_V_per_m2": -37.1, "asymmetry": 0.48, "isotope": "79Br", "quadrupole_coupling_size_MHz": 277, "highest_NQR_line_MHz": 143}, "F": {"Vzz_1e21_V_per_m2": 11.9, "asymmetry": 0.04}}}, "ground_state": {"method": "r²SCAN+rVV10", "program": "dft", "energy_above_hull_meV_per_atom": 0, "magnetic_order": "antiferromagnetic"}, "notes_on_the_results": {"notes": ["By Löwdin's projections in the DFT code, Os's d orbitals hold 6.22 electrons, and dxy + dx²−y² − (dxz + dyz)/2 − dz² is −0.43, with z along the axis of Vzz. These counts move charge from anions to cations, so they compare only between sites with like neighbours, and to about 0.03 electron. A positive imbalance makes Vzz more positive, but uneven p orbitals, which aren't counted, often outweigh it.", "Where the asymmetry is near 1, Vzz's sign and axis say little.", "The remaining notes are on the crystal's structure and ground state.", "By the formula's charges, its Os has four 5d electrons, and in an octahedron spin–orbit coupling usually leaves such an ion with no moment (J = 0). So the real crystal may well have no moments on Os, and no order of them. In our tests K₂OsBr₆ and Ba₂YIrO₆ kept their moments even with the coupling, though both are really non-magnetic (Warzanowski et al., doi:10.1103/PhysRevB.108.125120, 2023; and Hammerath et al., arXiv:1707.06027, 2017)."]}, "run_times": {"this_property": ["r²SCAN+rVV10 single point with electric field gradients (10 atoms, 192 k-points, spin-polarised): 40 s on 4 vCPUs (Intel Xeon).", "r²SCAN+rVV10 single point (10 atoms, 192 k-points, spin-polarised): 17 s on 16 vCPUs (Intel Xeon).", "Together these used 7.2 vCPU-minutes."]}}